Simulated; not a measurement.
{"formula": "Sr2AgZn4Si3", "space_group": "P-4m2", "property": "electric field gradients and quadrupole couplings", "method": {"name": "r²SCAN", "program": "dft", "known_error": "In our tests on 74 crystals, 83 quadrupole couplings of various elements lay typically 10% from the measured ones, and within 25% four times in five, though small ones can be far off."}, "notes": ["The gradients are for atoms at rest. Vzz is the tensor's principal value of largest size. A coupling is the size of eQVzz/h, for the isotope's tabulated quadrupole moment Q (Stone, IAEA, INDC(NDS)-0833, 2021). A site's number counts its element's sites in the structure's order."], "caution": "Some of these results are doubtful; see the notes after them.", "values": {"sites": {"Sr": {"Vzz_1e21_V_per_m2": -2.69, "asymmetry": 0.91, "isotope": "87Sr", "quadrupole_coupling_size_MHz": 19.8, "highest_NQR_line_MHz": 3.07}, "Ag": {"Vzz_1e21_V_per_m2": -1.8, "asymmetry": 0.0}, "Zn1": {"Vzz_1e21_V_per_m2": -2.6, "asymmetry": 0.0, "Vzz_axis": "along c", "isotope": "67Zn", "quadrupole_coupling_size_MHz": 7.68, "highest_NQR_line_MHz": 2.3}, "Zn2": {"Vzz_1e21_V_per_m2": -2.55, "asymmetry": 0.0, "Vzz_axis": "along c", "isotope": "67Zn", "quadrupole_coupling_size_MHz": 7.52, "highest_NQR_line_MHz": 2.26}, "Zn3": {"Vzz_1e21_V_per_m2": -2.59, "asymmetry": 0.2, "Vzz_axis": "along c (towards a neighbouring Si)", "isotope": "67Zn", "quadrupole_coupling_size_MHz": 7.65, "highest_NQR_line_MHz": 2.28}, "Si1": {"Vzz_1e21_V_per_m2": -3.45, "asymmetry": 0.0}, "Si2": {"Vzz_1e21_V_per_m2": 0.35, "asymmetry": 0.25}}}, "structure": {"cell": {"a": 4.265, "c": 10.673}, "sites": [["Sr", "2g", 0, 0.5, 0.2566], ["Ag", "1a", 0, 0, 0], ["Zn", "1c", 0.5, 0.5, 0.5], ["Zn", "1d", 0, 0, 0.5], ["Zn", "2g", 0, 0.5, 0.8626], ["Si", "1b", 0.5, 0.5, 0], ["Si", "2g", 0, 0.5, 0.6318]], "relaxed_in": "r²SCAN", "starting_structure": "a calculated one from the Alexandria database"}, "ground_state": {"method": "r²SCAN", "program": "dft", "energy_above_hull_meV_per_atom": 48, "magnetic_order": "none"}, "notes_on_the_results": {"notes": ["At Sr, Ag, Si1 and Si2, a coarser mesh of k-points may change the gradient by up to a quarter, or by 0.04 × 10²¹ V/m² where it is small.", "Where the asymmetry is near 1, Vzz's sign and axis say little."]}, "run_times": {"this_property": ["r²SCAN single point with electric field gradients (10 atoms, 1,960 k-points): 21 s on 16 vCPUs (AMD EPYC).", "r²SCAN single point with electric field gradients (10 atoms, 968 k-points): 40 s on 4 vCPUs (AMD EPYC).", "Together these used 8.3 vCPU-minutes."]}}